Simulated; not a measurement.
{"formula": "SrBAsO5", "space_group": "P3_121", "property": "piezoelectric response", "method": {"name": "r²SCAN, from the Berry phases and stresses of strained cells, the Born charges and the vibrations at Γ, at 0 K", "program": "dft", "known_error": "In our tests of r²SCAN on three crystals like wurtzite, d₃₃ was 2 to 20% from the measured one, and a soft crystal's coefficients, or those whose electrons' and atoms' parts largely cancel, can be much further off."}, "notes": ["The remaining notes are on the crystal's structure and ground state.", "The gap in r²SCAN is typically 20 to 30% too narrow, by our tests."], "values": {"largest_longitudinal_e_C_per_m2": null, "largest_longitudinal_d_pC_per_N": null, "largest_shear_d_pC_per_N": null, "size_of_hydrostatic_d_pC_per_N": null, "largest_longitudinal_g_mV_m_per_N": null, "largest_thickness_coupling_k2_percent": null, "largest_shear_thickness_coupling_k2_percent": null, "largest_clamped_film_e31f_C_per_m2": null, "largest_harvesting_figure_GPa": null, "e_C_per_m2": null, "d_pC_per_N": null}, "structure": {"cell": {"a": 7.049, "c": 6.962}, "sites": [["Sr", "3a", 0.3934, 0, "1/3"], ["B", "3a", 0.8988, 0, "1/3"], ["As", "3b", 0.4105, 0, "5/6"], ["O", "3b", 0.9686, 0, "5/6"], ["O", "6c", 0.1452, 0.6, 0.3283], ["O", "6c", 0.1529, 0.337, 0.0235]], "relaxed_in": "r²SCAN", "starting_structure": "a guess, made by putting other elements into another crystal's structure, and relaxing or resizing it with learned potentials"}, "ground_state": {"method": "r²SCAN", "program": "dft", "energy_above_hull_meV_per_atom": 0, "magnetic_order": "none"}, "notes_on_the_results": {"notes": ["No reliable coefficients were found. A vibration at Γ is imaginary, at 73i cm⁻¹, so in r²SCAN the crystal would distort, unless zero-point motion or heat holds it. The response to a strain is given only at a minimum. That vibration's kinetic energy is 92% O. Moving the atoms along the vibration at 73i cm⁻¹ would lower the space group to P3_1."]}, "run_times": {"this_property": ["r²SCAN DFPT Γ-point phonons, permittivity and Born charges with their ground state (24 atoms, 48 k-points, 48-point k-mesh for the field's response in a reduced basis): 13 min on 16 vCPUs (Intel Xeon)."]}}